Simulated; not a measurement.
{"formula": "SrNiSi", "space_group": "C2/m", "property": "band gap", "method": {"name": "HSE06, without phonons or spin–orbit coupling", "program": "dft", "known_error": "In our tests HSE06 closed several narrow gaps, of up to 0.3 eV, and an optical one of 0.75 eV. A zero can also be false where the real crystal has a lower symmetry."}, "structure": {"cell": {"a": 11.765, "b": 4.08, "c": 5.696, "beta": 104.81}, "sites": [["Sr", "4i", 0.1045, 0, 0.3067], ["Ni", "4i", 0.204, 0, 0.8767], ["Si", "4i", 0.3714, 0, 0.1836]], "relaxed_in": "r²SCAN", "starting_structure": "a calculated one from the Alexandria database"}, "values": {"band_gap_eV": 0.0}, "ground_state": {"method": "r²SCAN", "program": "dft", "energy_above_hull_meV_per_atom": 15, "band_gap_eV": 0.0, "magnetic_order": "none"}, "notes_on_the_results": {"notes": ["The remaining notes are on the crystal's structure and ground state.", "The crystal lies 15 meV per atom above another structure of this formula, one built by analogy with a form of SrPdSi, in space group P2_13."]}, "run_times": {"this_property": ["HSE06 single point with band energies (6 atoms, 135 k-points, bands at 11 k-points): 32 s on 16 vCPUs (Intel Xeon)."]}}